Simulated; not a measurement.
{"formula": "GeO2", "space_group": "P3_121", "property": "lattice thermal conductivity", "of": {"temperature_K": 600}, "method": {"name": "the phonons' Boltzmann equation with three-phonon, four-phonon and isotope scattering, and wave-like tunnelling between branches, on forces from r²SCAN", "program": "The DFT code, phono3py 4.13 and FourPhonon 1.3, with our own scripts for the force constants", "known_error": "In our test of r²SCAN near 300 K on 44 crystals that are bonded in three dimensions, it lay typically 13% above single crystals' measured values and 50% above polycrystals', and one in ten was off by a factor of 2."}, "notes": ["The conductivity is a mean over directions, for the perfect lattice as it is at 0 K, whether or not that survives to this temperature.", "The force constants were fitted to the forces in 158 randomly displaced supercells, with Born charges found by perturbation theory with r²SCAN.", "The strongest bonds set the cubic forces' share, which says little of a loosely held atom.", "The carriers' medians are weighted by the heat that each mode carries, and that of the free path needn't be the product of the other two. These medians follow whichever modes still carry the heat, so more scattering can raise them.", "The carriers' speed along a direction is only its part that way, and the figures that name no direction are of the mean.", "Branches are counted from the lowest at each wavevector.", "The phonons' mesh has 1,089 wavevectors, and a listed mode's share of the heat is that of all its equivalent wavevectors together. The modes nearest Γ also stand for the longer waves that the mesh misses, so their shares, and those of the lowest frequencies, depend on the mesh. The four-phonon rates are sampled at random, so the lifetime and share of a mode that is scattered mostly that way can be far off.", "Tunnelling between branches is in the conductivity, and is left out of the shares of the heat and of the medians. Tunnelling isn't calculated again for any figure in grains, with one isotope or without four-phonon scattering.", "The grains' walls are taken to scatter every phonon.", "Wavevectors q are in the reciprocal axes of the conventional cell.", "The remaining notes are on the crystal's structure and ground state.", "A real form can lie above another if it is made at high pressure or temperature. DFT can also misrank two forms, as r²SCAN puts rutile above anatase, and hcp Co above bcc.", "The gap in r²SCAN is typically 20 to 30% too narrow, by our tests."], "values": {"conductivity_W_per_m_K": 3.1, "conductivity_by_axis_W_per_m_K": {"a": 2.3, "b": 2.3, "c": 4.8}, "isotopically_pure_conductivity_W_per_m_K": 3.1, "conductivity_in_100_nm_grains_W_per_m_K": 2.6, "lattice_thermal_diffusivity_mm2_per_s": 1.2, "isochoric_heat_capacity_MJ_per_m3_K": 2.71, "heat_carriers": {"median_free_path_nm": 14, "median_speed_km_per_s": 2.6, "median_lifetime_ps": 4.7, "percent_of_heat_capacity_that_carries_half_the_heat": 1.3}, "heat_carriers_along_the_best_direction": {"median_speed_km_per_s": 2.3, "median_lifetime_ps": 5.2, "percent_of_heat_capacity_that_carries_half_the_heat": 0.79}, "heat_carriers_along_the_worst_direction": {"median_speed_km_per_s": 1.8, "median_lifetime_ps": 4.4, "percent_of_heat_capacity_that_carries_half_the_heat": 0.73}, "frequency_below_which_heat_is_carried_cm-1": {"50%": 60, "90%": 193}, "percent_of_heat_by_frequency_cm-1": {"0 to 50": 43, "50 to 100": 34, "100 to 150": 7, "150 to 200": 8, "200 to 250": 3, "250 to 300": 3, "over 300": 3}, "percent_of_heat_by_branch": {"1": 20, "2": 32, "3": 27, "4": 1, "5": 3, "6": 4, "7 to 27": 13}, "modes_that_carry_the_most_heat": [{"branch": 3, "at": "q = (0, 0, 1/9)", "equivalent_wavevectors": 2, "frequency_cm-1": 34, "speed_km_per_s": 5.0, "lifetime_ps": 36, "percent_of_heat": 3.9}, {"branch": 2, "at": "q = (1/11, 0, 0)", "equivalent_wavevectors": 6, "frequency_cm-1": 19, "speed_km_per_s": 2.8, "lifetime_ps": 35, "percent_of_heat": 3.4}, {"branch": 3, "at": "q = (1/11, 0, 0)", "equivalent_wavevectors": 6, "frequency_cm-1": 26, "speed_km_per_s": 3.8, "lifetime_ps": 16, "percent_of_heat": 2.9}, {"branch": 3, "at": "q = (0, 1/11, 1/9)", "equivalent_wavevectors": 6, "frequency_cm-1": 44, "speed_km_per_s": 4.7, "lifetime_ps": 12, "percent_of_heat": 2.9}, {"branch": 2, "at": "q = (0, 0, 1/9)", "equivalent_wavevectors": 2, "frequency_cm-1": 19, "speed_km_per_s": 3.2, "lifetime_ps": 46, "percent_of_heat": 2.1}, {"branch": 3, "at": "q = (1/11, 0, 1/9)", "equivalent_wavevectors": 6, "frequency_cm-1": 44, "speed_km_per_s": 4.7, "lifetime_ps": 8.4, "percent_of_heat": 2.0}, {"branch": 2, "at": "q = (0, 1/11, 1/9)", "equivalent_wavevectors": 6, "frequency_cm-1": 25, "speed_km_per_s": 2.9, "lifetime_ps": 20, "percent_of_heat": 1.9}, {"branch": 1, "at": "q = (1/11, 0, 1/9)", "equivalent_wavevectors": 6, "frequency_cm-1": 23, "speed_km_per_s": 2.4, "lifetime_ps": 26, "percent_of_heat": 1.7}], "heat_capacity_weighted_anharmonic_linewidth_percent_of_frequency": 3.9, "that_linewidth_without_four_phonon_scattering_percent": 2.4, "cubic_forces_at_classical_thermal_displacements_percent_of_harmonic": 21, "four_phonon_percent_of_heat_carrying_phonons_scattering": 36, "tunnelling_percent_of_conductivity": 15}, "structure": {"cell": {"a": 4.988, "c": 5.675}, "sites": [["Ge", "3a", 0.451, 0, "1/3"], ["O", "6c", 0.093, 0.6968, 0.4232]], "relaxed_in": "r²SCAN", "starting_structure": "a measured one from the Crystallography Open Database"}, "ground_state": {"method": "r²SCAN", "program": "dft", "energy_above_hull_meV_per_atom": 58, "magnetic_order": "none"}, "notes_on_the_results": {"notes": ["The conductivity would be 56% higher without four-phonon scattering, and 1% lower in the relaxation-time approximation.", "Our own correction for the longest sound waves, which phono3py's mesh samples poorly, gives 10% of the conductivity.", "A separate calculation of its harmonic spectrum, by frozen waves, found no imaginary mode at its own wavevectors.", "The remaining notes are on the crystal's structure and ground state.", "The crystal lies 58 meV per atom above another structure of this formula, one from the Materials Project in space group P4_2/mnm."]}, "run_times": {"this_property": ["Drawing of randomly displaced supercells: 2 s on 4 vCPUs (AMD EPYC).", "r²SCAN single point, 158 runs: from 13 s (27 atoms, 9 k-points) to 58 s (45 atoms, 9 k-points) on 4 vCPUs, summing to 81 min.", "r²SCAN single point, 4 runs (45 atoms, 12 k-points): 12 to 16 s each on 16 vCPUs (AMD EPYC), summing to 56 s.", "r²SCAN DFPT permittivity and Born charges with their ground state (9 atoms, 100 k-points, 144-point k-mesh for the field's response in a reduced basis): 2.1 min on 4 vCPUs (AMD EPYC).", "phono3py and FourPhonon, phonon Boltzmann transport with three-phonon scattering and randomly sampled four-phonon processes, after a fit of force constants to given forces (9 atoms, 1,089 three-phonon q-points): 3.6 min on 16 vCPUs (AMD EPYC).", "Together these used 6.8 vCPU-hours."]}}